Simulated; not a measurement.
{"formula": "Mn2ScSe3", "space_group": "C2/m", "property": "electric field gradients and quadrupole couplings", "method": {"name": "r²SCAN", "program": "dft", "known_error": "In our tests on 74 crystals, none a known magnet or with a U, 83 quadrupole couplings lay typically 10% from the measured ones, but small ones can be far off, and in four salts with nearly degenerate d orbitals Fe's Mössbauer splittings were mostly 1.6 to 3 times too large."}, "notes": ["The gradients are for atoms at rest. Vzz is the tensor's principal value of largest size. A coupling is the size of eQVzz/h, for the isotope's tabulated quadrupole moment Q (Stone, IAEA, INDC(NDS)-0833, 2021). A site's number counts its element's sites in the structure's order.", "The gradients are those of the magnetic state, whose order, uneven filling of the orbitals or slight distortion can give a site a gradient or an asymmetry that the structure's symmetry forbids. Where it makes a site's atoms differ, the largest is given. An NQR line leaves out the hyperfine field of that order, which would split it.", "The remaining notes are on the crystal's structure and ground state.", "Without a U, r²SCAN can turn an insulating sulfide or selenide with moments into a metal, as r²SCAN did GaV₄S₈ in our tests, though most such metals had no gap in HSE06 either.", "r²SCAN can give a metal moments that are too large, or that the real one lacks, and can choose the wrong order.", "r²SCAN's large moments on Mn made several metals' volumes over 5% too large in our tests."], "caution": "Some of these results are doubtful; see the notes after them.", "values": {"sites": {"Mn1": {"Vzz_1e21_V_per_m2": -2.21, "asymmetry": 0.18, "isotope": "55Mn", "quadrupole_coupling_size_MHz": 17.6, "highest_NQR_line_MHz": 5.25}, "Mn2": {"Vzz_1e21_V_per_m2": -2.18, "asymmetry": 0.06, "isotope": "55Mn", "quadrupole_coupling_size_MHz": 17.4, "highest_NQR_line_MHz": 5.22}, "Sc1": {"Vzz_1e21_V_per_m2": -2.69, "asymmetry": 0.22, "Vzz_axis": "at 63° to its shortest bond (to Se)", "isotope": "45Sc", "quadrupole_coupling_size_MHz": 14.3, "highest_NQR_line_MHz": 3.05}, "Sc2": {"Vzz_1e21_V_per_m2": -2.7, "asymmetry": 0.14, "Vzz_axis": "at 54° to its shortest bond (to Se)", "isotope": "45Sc", "quadrupole_coupling_size_MHz": 14.3, "highest_NQR_line_MHz": 3.07}, "Se1": {"Vzz_1e21_V_per_m2": -3.75, "asymmetry": 0.98}, "Se2": {"Vzz_1e21_V_per_m2": -3.32, "asymmetry": 0.21}, "Se3": {"Vzz_1e21_V_per_m2": 3.38, "asymmetry": 0.47}}}, "structure": {"cell": {"a": 14.156, "b": 3.851, "c": 9.175, "beta": 104.7}, "sites": [["Mn", "4i", 0.1657, 0, 0.8326], ["Mn", "4i", 0.331, 0, 0.6629], ["Sc", "2a", 0, 0, 0], ["Sc", "2d", 0, 0.5, 0.5], ["Se", "4i", 0.0301, 0, 0.3054], ["Se", "4i", 0.3052, 0, 0.36], ["Se", "4i", 0.3596, 0, 0.9736]], "relaxed_in": "r²SCAN", "starting_structure": "a calculated one from the Alexandria database"}, "ground_state": {"method": "r²SCAN", "program": "dft", "energy_above_hull_meV_per_atom": 78, "magnetic_order": "ferrimagnetic", "kind_of_order_is_decided_in_this_method": false}, "notes_on_the_results": {"notes": ["At Mn1, Mn2, Se1, Se2 and Se3, a coarser mesh of k-points may change the gradient by up to a quarter, or by 0.04 × 10²¹ V/m² where it is small.", "Where the asymmetry is near 1, Vzz's sign and axis say little.", "The remaining notes are on the crystal's structure and ground state.", "Its opposed Mn moments are equal, as in an antiferromagnet, and it counts as ferrimagnetic only because no symmetry relates their sites."]}, "run_times": {"this_property": ["r²SCAN single point with electric field gradients, 2 runs (12 atoms, spin-polarised): 52 s (432 k-points) and 80 s (960 k-points) on 16 vCPUs (AMD EPYC)."]}}